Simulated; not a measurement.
{"step": "Ir(CH2CHCH2)3* → Ir(CH2CHCH2)2* + CH2CHCH2*", "covered_by": "NH*, 14 in the cell, or 7.7 a nm²", "face": "Ir(211)", "about": "Part of a network of reactions for the thermal atomic layer deposition of Ir on itself. The slab was cut from the crystal at rev-vdW-DF2's lattice (a = 3.859 Å), and is 8.5 Å thick, with its lowest 50% of atoms held. It has (111) terraces three atoms wide, between (100) steps. In rev-vdW-DF2's tests of this slab with Cl, CO and an adatom, a finer k-mesh than the energies' moved an energy of adsorption by up to 0.008 eV (0.4%), a wider cell (where the site was the same) by 0.009 eV (0.5%), and more held layers by 0.02 eV (1.2%), where the percentages are of those energies' mean size.", "method": "Plane-wave PAW DFT in our DFT code. rev-vdW-DF2 made the structures and vibrations, from starts that learned potentials proposed, and r²SCAN+rVV10, optB88-vdW and RPBE are single points on those structures. optB88-vdW is close kin to rev-vdW-DF2, so their agreement shows little. RPBE has no dispersion, so it binds large fragments too weakly, to the slab and to each other. A star marks what is adsorbed. Energies are electronic, with no zero-point energy unless they say so. PET-MAD ran with D3 dispersion. The slab is Ir120, with its lowest 60 atoms held, in a cell of 1.82 nm² by 25 Å, with a dipole correction. Its k-mesh is 2×2 shifted for structures and 2×2 shifted for energies, which are extrapolated from a Gaussian smearing of 0.2 eV. Each energy had a search for lower electronic states. rev-vdW-DF2's also tested for a magnet, and the other methods have spin only where it found one. In a bond or a structure the slab's atoms are marked (s) and the layer's (l), and z is from the slab's highest atom under the layer alone. Atoms count as bonded within 1.22 times the sum of their covalent radii plus 0.1 Å, and hollows of different stacking aren't told apart. Wavenumbers are with the slab held still, so by the reduced mass the stretch of a bond to one of its atoms is too low, by up to about half where that atom is much the lighter. The layer is held still too, so the stretch of a heavy atom's bond to one of its light atoms can be several times too low. The layer's copies are spectators, and whatever the equation names is added to them. Every structure has that same count, which stay whole on the slab but are arranged anew, and its energy is taken against the layer alone, as its own search arranged it, which needn't be the lowest way. What is added can squeeze the spectators into the rest of a small cell, which can cost more than on a wide face at this coverage. Only a metal atom that is added, bare or in a complex, may bond to spectators, and not if one of its ligands is their like. Any other bond to one counts as another species, and so as another step. Whether such a layer would form, or last at a process's temperature, isn't tested here. Each reactant and product is at its lowest found, in a cell of its own with the whole layer. But Ir(CH2CHCH2)3* was sought by landing the free molecule, so a lower form may lie behind a barrier. A path may pass through such a form, and the values still count from the given one.", "the_layer_alone_in_rev-vdW-DF2": {"copies_by_their_bonds": {"N to 2 Ir": 7, "N to 3 Ir": 7}}, "search": "The learned potential PET-MAD began 32 scans, tried tops in 112 further arrangements of the spectators, and refined the lowest. DFT tried 3 of its lowest paths, and a lower one may exist. Moves between sites, of the spectators too, are taken to be faster than the step.", "known_errors": ["Against 15 barriers of small molecules on Ru, Rh, Ir and NiAl, derived from measurements (three are those of functionals that match molecular beams, one of them RPBE), the mean absolute error was 0.41 eV (46% of the mean size) in rev-vdW-DF2, 0.50 (55%) in r²SCAN+rVV10, 0.35 (39%) in optB88-vdW and 0.16 (18%) in RPBE. On average rev-vdW-DF2 put the 7 from the gas 0.56 eV (77%) too low, the 5 splittings on the surface 0.29 eV (31%) too low and the 3 recombinations 0.28 eV (22%) too high. In rev-vdW-DF2, 29 differences between them of over 0.2 eV (0.87 on average) were 58% off, and 86% had the right sign. So rev-vdW-DF2 missed our pass mark (0.2 eV and 25%, with differences under 50% off and 85% right in sign). RPBE met it. Trends between faces are barely tested. No measured case had a halogen, a precursor or a large ligand, or was on Mo or a silicide.", "In all 26 whole reactions that were checked against tabulated enthalpies (of metal halides, carbonyls and RuO₄), all four methods put the way from the gaseous precursor to the film too far uphill, by a mean 1.6 to 1.9 eV a molecule (47% to 57% of the mean size). Their spread doesn't show this error, and how it's shared among the steps is unknown.", "That check is of clean faces. Among spectators only two values were checked, water's binding among O on Ru and CO's barrier to burning among O on Rh (with 0.44 of a layer, against the measured 0.5), and the mean absolute error was 0.18 eV (20% of the mean size) in rev-vdW-DF2, 0.33 (37%) in r²SCAN+rVV10, 0.18 (21%) in optB88-vdW and 0.27 (30%) in RPBE. These are too few for a pass.", "A lower arrangement may exist. A fragment that is no step's reactant has seldom had such a start.", "Of 161 random states and tops on covered faces, a search twice as long from another seed found one lower by over 0.1 eV for 29 (18%), by 1.12 eV at most, and only a higher one for 25. It found one for 1 of the 2 that had none.", "In 14 random cases with no spin in the narrower cells, VASP's r²SCAN+rVV10 gave the saddles' heights over their two ends within 0.008 eV of this program's on average (1.0% of their mean size), and 0.04 eV at worst."], "outcome": "The top is a saddle that was converged on DFT's forces, with a negative curvature along its mode. DFT relaxations from its two sides gave the structures before and after it. Those could stop at 0.05 eV/Å, so either may be a shelf and no true minimum.", "top_above_the_reactants_eV": {"covered": {"rev-vdW-DF2": 0.54, "r²SCAN+rVV10": 0.49, "optB88-vdW": 0.54, "RPBE": 0.68, "range": "0.19 eV, 34% of their mean size (0.05 eV without RPBE)"}, "clean": {"rev-vdW-DF2": 0.21, "r²SCAN+rVV10": 0.23, "optB88-vdW": 0.19, "RPBE": 0.16}}, "top_above_the_free_molecule_eV": {"covered": {"rev-vdW-DF2": -1.32, "r²SCAN+rVV10": -2.11, "optB88-vdW": -1.18, "RPBE": 2.4, "range": "4.51 eV, 257% of their mean size (0.93 eV without RPBE)", "signs": "differ, but only by RPBE's"}, "clean": {"rev-vdW-DF2": -5.31, "r²SCAN+rVV10": -6.09, "optB88-vdW": -5.13, "RPBE": -2.7}}, "rise_of_the_top_from_the_clean_face_eV": {"rev-vdW-DF2": 3.99, "r²SCAN+rVV10": 3.97, "optB88-vdW": 3.95, "RPBE": 5.1, "range": "1.15 eV, 27% of their mean size (0.04 eV without RPBE)", "signs": "agree"}, "entrance": {"about": "A rough estimate of what it costs to get through the layer. PET-MAD pressed the molecule through the layer onto the slab and lifted it off in several ways, and DFT relaxed only the highest point of the lowest one or two, with the height of its centre held and springs that keep its bonds from stretching far, which can raise it. A point whose layer then moved by over 0.8 Å is passed over, so the easiest way in may be lower. It lay 2.1 Å from the slab. That is no saddle, it includes any rearranging of the layer, and the factor has no entropy. The layer moved by up to 0.4 Å in that relaxation, so a point further in may lie higher.", "above_the_free_molecule_eV": {"rev-vdW-DF2": 0.25, "r²SCAN+rVV10": -0.09, "optB88-vdW": 0.06, "RPBE": 2.45, "range": "2.54 eV, 356% of their mean size (0.34 eV without RPBE)", "signs": "differ"}, "°C": [200, 300, 400], "log10_Boltzmann_factor": {"rev-vdW-DF2": [-2.7, -2.2, -1.9], "r²SCAN+rVV10": [0.0, 0.0, 0.0], "optB88-vdW": [-0.7, -0.5, -0.5], "RPBE": [-26.1, -21.6, -18.4], "range": [26.1, 21.6, 18.4], "range_without_RPBE": [2.7, 2.2, 1.9]}}, "rates": {"about": "By transition-state theory, at kT/h over the highest in free energy of the top and the two sides, with no tunnelling, diffusion or count of equivalent paths. Where two fragments meet, a constant is per site, and is to be multiplied by both coverages. The adsorbate's atoms vibrate harmonically on a rigid slab, with imaginary modes and those under 50 cm⁻¹ raised to that, which understates the entropy of what is loosely bound. They leave out the layer's own vibrations and the entropy of its arrangements. The products apart have no energy here, so no rise to them is counted.", "°C": [200, 300, 400], "forward": {"rev-vdW-DF2_zero_point_change_to_the_top_eV": -0.03, "rev-vdW-DF2_prefactor_over_the_top_at_300_°C_per_s": "7.0e+12", "log10_rate_constant_per_s": {"rev-vdW-DF2": [7.3, 8.3, 9.0], "r²SCAN+rVV10": [7.9, 8.8, 9.4], "optB88-vdW": [7.3, 8.3, 9.0], "RPBE": [5.9, 7.1, 8.0], "range": [2.0, 1.7, 1.4], "range_without_RPBE": [0.6, 0.5, 0.4]}}, "from_the_gas": {"about": "Of an ideal gas that is trapped at every collision, and then either leaves or takes this step, on 15 sites a nm². It assumes a free way to where the path begins, which may be a ready hole in the layer, so the real chance may be orders of magnitude lower, as by the entrance's factor.", "collisions_per_site_and_s_at_10_Pa": [4500.0, 4100.0, 3800.0], "log10_chance_per_collision_if_the_way_in_is_free": {"rev-vdW-DF2": [0.0, 0.0, 0.0], "r²SCAN+rVV10": [0.0, 0.0, 0.0], "optB88-vdW": [0.0, 0.0, -0.1], "RPBE": [-33.8, -29.2, -25.9], "range": [33.8, 29.2, 25.9], "range_without_RPBE": [0.0, 0.0, 0.1]}}}, "in_rev-vdW-DF2": {"apart": {"Ir(CH2CHCH2)3*": "Ir to 5 Ir; C to 1 Ir (×5)"}, "along_the_path": {"before": {"eV_against_the_top_on_the_structures_mesh": -0.4, "parting_Ir1–C23_Å": 2.18, "bonded": "Ir to 5 Ir; C to 1 Ir (×5)"}, "top": {"eV_against_the_top_on_the_structures_mesh": 0.0, "parting_Ir1–C23_Å": 2.58, "bonded": "Ir to 5 Ir; C to 1 Ir (×6)"}, "after": {"eV_against_the_top_on_the_structures_mesh": -0.63, "parting_Ir1–C23_Å": 3.39, "bonded": "Ir to 5 Ir; C to 1 Ir (×6)"}}, "at_the_top": {"bonds_to_the_slab_Å": {"Ir1–Ir(s)": [2.6, 2.75, 2.81, 2.86, 2.9], "C2–Ir(s)": [2.13], "C5–Ir(s)": [2.16], "C10–Ir(s)": [2.14], "C18–Ir(s)": [2.1], "C21–Ir(s)": [2.16], "C23–Ir(s)": [2.4]}, "own_bonds_Å": {"C2–C5": 1.43, "Ir1–C7": 2.18, "C5–C7": 1.5, "Ir1–C13": 2.25, "C10–C13": 1.47, "Ir1–C15": 2.16, "C13–C15": 1.41, "C18–C21": 1.48, "C21–C23": 1.44}, "bader_charge_e": -0.4, "bader_charges_e": {"Ir1": 0.27, "C2": -0.1, "C5": -0.05, "C7": -0.09, "C10": -0.1, "C13": -0.06, "C15": -0.09, "C18": -0.09, "C21": -0.07, "C23": -0.12}, "work_function_eV": {"the_layer_alone": 3.64, "with_it": 3.6}, "wavenumbers_cm-1": "143i 75 98 120 132 149 164 188 208 237 274 274 295 346 361 392 407 433 458 463 501 533 575 586 706 726 756 785 795 800 856 874 891 907 934 937 951 956 962 983 996 1032 1043 1055 1127 1148 1165 1169 1184 1204 1220 1342 1345 1366 1395 1418 1423 1425 1438 1470 2875 2934 2939 2977 2983 2986 2998 2998 3008 3017 3036 3052 3066 3068 3162", "to_the_nearest_spectators_Å": ["H14–H(l) 2.18", "H8–N(l) 2.37", "H6–H(l) 2.44"], "structure_Å": "Ir1 0.00 0.00 0.80; C2 3.42 2.62 2.21; H3 2.91 3.56 2.45; H4 4.39 2.49 2.70; C5 2.63 1.46 1.91; H6 3.08 0.49 2.18; C7 1.14 1.47 1.94; H8 0.75 2.44 1.61; H9 0.87 1.34 3.00; C10 -1.53 -2.32 1.99; H11 -1.72 -3.39 2.20; H12 -2.07 -1.72 2.73; C13 -0.11 -1.98 1.87; H14 0.49 -2.69 1.29; C15 0.56 -1.00 2.63; H16 0.06 -0.57 3.51; H17 1.65 -1.05 2.72; C18 -2.41 3.47 1.78; H19 -1.32 3.62 1.74; H20 -2.87 4.19 2.47; C21 -2.79 2.05 2.01; H22 -3.81 1.87 2.38; C23 -1.76 1.10 2.34; H24 -0.86 1.55 2.75; H25 -2.07 0.19 2.85; Ir(s) -0.56 1.39 -1.57; Ir(s) -0.05 -1.26 -1.64; Ir(s) 1.85 0.50 -0.96; Ir(s) -2.60 1.09 0.09; Ir(s) -2.09 -1.78 0.00; Ir(s) 3.58 2.21 0.12; Ir(s) -3.26 3.65 -0.13; H(l) 2.53 -3.41 1.55; N(l) 1.27 4.51 0.58; H(l) 4.57 -1.44 2.17"}}, "notes": ["In RPBE the reactant lies above the free molecule at this structure, so barriers and rates from that state mean little there."], "run_times": ["a search for a fragment's layers with the learned potential PET-MAD (200 atoms): 4,865 s on 16 vCPUs (AMD EPYC).", "anneals by molecular dynamics, and relaxations with a learned potential, and not DFT (148 atoms): 34 s on one shared H100.", "relaxations with a learned potential, and not DFT (148 atoms): 1 s on one shared H100.", "rev-vdW-DF2 relaxation of a slab in our DFT code, 4 runs (148 atoms): 391 to 1,111 s each on 16 vCPUs (AMD EPYC, Intel Xeon).", "rev-vdW-DF2 single point on a slab in our DFT code, with a search for lower electronic states, 3 runs (148 to 173 atoms): 69 to 1,235 s each on 16 vCPUs (AMD EPYC, Intel Xeon).", "a search for a fragment's poses with the learned potential PET-MAD (145 atoms): 1,991 s on 16 vCPUs (Intel Xeon).", "a search for a step's saddles with the learned potential PET-MAD, 2 runs (145 to 173 atoms): 2,883 to 4,194 s each on 16 vCPUs (AMD EPYC, Intel Xeon).", "a search for a fragment's poses among spectators with the learned potential PET-MAD (173 atoms): 2,338 s on 16 vCPUs (Intel Xeon).", "rev-vdW-DF2 search for a saddle and its ends in our DFT code, with the learned potential PET-MAD choosing the steps (173 atoms): 2,869 s on 16 vCPUs (Intel Xeon).", "r²SCAN+rVV10 single point on a slab in our DFT code, with a search for lower electronic states, 2 runs (148 to 173 atoms): 307 to 381 s each on 16 vCPUs (AMD EPYC, Intel Xeon).", "optB88-vdW single point on a slab in our DFT code, with a search for lower electronic states, 2 runs (148 to 173 atoms): 86 to 261 s each on 16 vCPUs (AMD EPYC, Intel Xeon).", "RPBE single point on a slab in our DFT code, with a search for lower electronic states, 2 runs (148 to 173 atoms): 83 to 120 s each on 16 vCPUs (AMD EPYC, Intel Xeon).", "rev-vdW-DF2 force constants of an adsorbate by finite differences in our DFT code, 5 runs (173 atoms): 1,205 to 2,031 s each on 16 vCPUs (AMD EPYC, Intel Xeon)."]}